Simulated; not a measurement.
{"formula": "TiSn9O20", "space_group": "C2/m", "property": "point defect", "of": {"defect": "Sb on Sn's site", "site": ["Sn", "4i", 0.4012, 0, 0.9022]}, "method": {"name": "HSE06 supercell at one k-point, with the atoms held where r²SCAN left them after a search in PBEsol, and corrected for its size", "program": "VASP 6.6.1, with our DFT code for the band gap and the permittivities, and pydefect 0.10.1 for the correction", "known_error": "Twenty donors' levels were 0.13 eV from measured ones on average, but the eight deeper than 0.1 eV were 0.3 off and the worst 1.2."}, "notes": ["But for a few atoms, the crystal's cell is nearly 5 copies of a smaller one. The smaller cell's bands and phonon branches are folded into this one's zone, so a gap may be direct, or a state or mode lie at Γ, only by that folding.", "Only the nearest neighbours are listed, so longer bonds may be left out.", "A shallow level's depth isn't the hybrid's own, since the model takes its mass and permittivity from the study in r²SCAN. In such a compound of Ti, HSE06's gap may be too wide as well as too narrow, and the levels' depths err with it.", "The remaining notes are on the crystal's structure and ground state.", "The gap in r²SCAN is typically 20 to 30% too narrow, by our tests."], "caution": "Some of these results are doubtful; see the notes after them.", "structure": {"cell": {"a": 14.379, "b": 6.705, "c": 7.425, "beta": 92.48}, "sites": [["Ti", "2a", 0, 0, 0], ["Sn", "2c", 0, 0, 0.5], ["Sn", "4i", 0.1976, 0, 0.1988], ["Sn", "4i", 0.1994, 0, 0.7015], ["Sn", "4i", 0.3992, 0, 0.4013], ["Sn", "4i", 0.4012, 0, 0.9022], ["O", "4g", 0, 0.2987, 0], ["O", "4i", 0.0565, 0, 0.2469], ["O", "4i", 0.1329, 0, 0.9428], ["O", "4i", 0.2599, 0, 0.4554], ["O", "4i", 0.338, 0, 0.1451], ["O", "4i", 0.4618, 0, 0.6567], ["O", "8j", 0.1009, 0.1946, 0.5952], ["O", "8j", 0.1999, 0.3056, 0.1976]], "relaxed_in": "r²SCAN", "starting_structure": "a calculated one from the Materials Project"}, "values": {"host_band_gap_eV": 3.27, "stable_charges": [1, 0], "transition_levels": [{"charges": "+1/0", "above_valence_band_eV": 3.25, "below_conduction_band_eV": 0.02, "kind": "shallow donor"}]}, "ground_state": {"method": "r²SCAN", "program": "our DFT code", "energy_above_hull_meV_per_atom": 11, "magnetic_order": "none"}, "notes_on_the_results": {"notes": ["Charges from +1 to −1 were calculated, in a supercell of 90 atoms whose images lie 10.0 Å apart. There, at one mean-value k-point, away from Γ, VASP relaxed 13 defect structures with PBEsol, and then, with r²SCAN, the best at each charge that the defect held. A relaxation stops, often at its first step in the second functional, once it is predicted to gain under 4 meV more in the first or 8 meV in the second, and that gain is counted. One that runs out of steps may have up to 50 meV left. The size correction (after Kumagai and Oba) uses a static permittivity of 12.7 to 17.0 by axis. Of three sites it is on the one that is lowest at a charge of +1, by 0.04 and 0.11 eV in PBEsol. Its other charges were started only there, and on another site its levels may differ. Of the five sites that Sn has, only three were calculated.", "VASP then ran HSE06 on two of the defect's structures and on the perfect cell, with the atoms held. Those are the states that were stable in r²SCAN or might become so, and the hybrid hasn't tested any other charge. The valence-band top is the perfect cell's highest level, moved by r²SCAN's step from its k-point to the true top, and the gap of 3.3 eV is HSE06's by our DFT code. These values leave out spin–orbit coupling, which hardly changes the ground state's gap.", "As the Fermi level rises through the gap, the defect's charge goes from +1 to 0. (+1/0) is shallow: no deeper state of its electron was found, and a hydrogen-like model with a calculated band mass of 0.27 free-electron masses binds it by roughly 0.017 eV. No negative state was found to be stable in the gap.", "Counting from the valence-band top, the study from r²SCAN's energies, in the same gap, has (+1/0) shallow, about 0.017 eV from the conduction-band bottom by a hydrogen-like model.", "At a charge of +1, it has 6 O at 2.00 Å, where Sn had 6 O at 2.06 Å.", "In HSE06 some of the charge is in a band at a charge of 0, so that state is left out.", "At a charge of −1 the extra electrons spread widely from each of the search's usual starting structures that settled in PBEsol, whose conduction band lies too low. So four distorted starting structures were relaxed again at a k-point where that band lies 0.11 eV higher. The lowest structure that kept those electrons localised was relaxed in r²SCAN at the usual k-point, and kept them there too.", "These further numbers aren't settled. A state at a charge of 0 isn't counted, since some of the charge is in a band. If it is counted, then by HSE06's own states, at +1 and 0, (+1/0) lies 0.45 eV inside the conduction band. The energy of so spread an electron depends on the cell. At its one k-point, the perfect crystal's lowest empty level lies 0.79 eV above the conduction-band bottom, and the electron gains up to 0.12 eV by exchange with itself."]}, "run_times": {"this_property": ["Our DFT code, r²SCAN single point (30 atoms, 36 k-points): 18 s on 4 vCPUs (Intel Xeon).", "Our DFT code, HSE06 single point (30 atoms, 36 k-points): 89 s on 16 vCPUs (AMD EPYC).", "Our DFT code, r²SCAN single point with band energies (30 atoms, 50 k-points, bands at 4 k-points): 29 s on 4 vCPUs (Intel Xeon Platinum 8488C).", "Our DFT code, r²SCAN DFPT Γ-point phonons, permittivity and Born charges with their ground state (30 atoms, 48 k-points, further k-points of its own for the field's response): 3.4 min on 16 vCPUs (AMD EPYC).", "pydefect, finite-size charge corrections, 18 runs: 2 to 4 s each on 4 vCPUs, summing to 46 s.", "Its runs, timed or not, include those on the perfect crystal, and the semilocal search for the defect's structures."]}}